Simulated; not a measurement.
{"formula": "La2ScRh4Sn3", "space_group": "P-4m2", "property": "electric field gradients and quadrupole couplings", "method": {"name": "r²SCAN", "program": "dft", "known_error": "In our tests on 74 crystals, 83 quadrupole couplings of various elements lay typically 10% from the measured ones, and within 25% four times in five, though small ones can be far off."}, "notes": ["The gradients are for atoms at rest. Vzz is the tensor's principal value of largest size. A coupling is the size of eQVzz/h, for the isotope's tabulated quadrupole moment Q (Stone, IAEA, INDC(NDS)-0833, 2021). A site's number counts its element's sites in the structure's order.", "Spin–orbit coupling is left out, which can move the gradients at and beside Sn. In our tests it moved some heavy elements' by next to nothing, and Bi's in Bi₂Se₃ by over half."], "caution": "Some of these results are doubtful; see the notes after them.", "values": {"sites": {"La": {"Vzz_1e21_V_per_m2": 5.13, "asymmetry": 0.7, "isotope": "139La", "quadrupole_coupling_size_MHz": 25.5, "highest_NQR_line_MHz": 5.19}, "Sc": {"Vzz_1e21_V_per_m2": 2.76, "asymmetry": 0.0, "Vzz_axis": "along c", "isotope": "45Sc", "quadrupole_coupling_size_MHz": 14.7, "highest_NQR_line_MHz": 3.15}, "Rh1": {"Vzz_1e21_V_per_m2": 0.47, "asymmetry": 0.0}, "Rh2": {"Vzz_1e21_V_per_m2": 0.05, "asymmetry": 0.0}, "Rh3": {"Vzz_1e21_V_per_m2": 14.3, "asymmetry": 0.25}, "Sn1": {"Vzz_1e21_V_per_m2": 1.36, "asymmetry": 0.0}, "Sn2": {"Vzz_1e21_V_per_m2": -5.99, "asymmetry": 0.26}}}, "structure": {"cell": {"a": 4.396, "c": 11.256}, "sites": [["La", "2g", 0, 0.5, 0.2583], ["Sc", "1a", 0, 0, 0], ["Rh", "1c", 0.5, 0.5, 0.5], ["Rh", "1d", 0, 0, 0.5], ["Rh", "2g", 0, 0.5, 0.8607], ["Sn", "1b", 0.5, 0.5, 0], ["Sn", "2g", 0, 0.5, 0.6265]], "relaxed_in": "r²SCAN", "starting_structure": "a calculated one from the Alexandria database"}, "ground_state": {"method": "r²SCAN", "program": "dft", "energy_above_hull_meV_per_atom": 78, "magnetic_order": "none"}, "notes_on_the_results": {"notes": ["At La, Rh1, Rh2, Rh3, Sn1 and Sn2, a coarser mesh of k-points may change the gradient by up to a quarter, or by 0.04 × 10²¹ V/m² where it is small."]}, "run_times": {"this_property": ["r²SCAN single point with electric field gradients (10 atoms, 1,690 k-points): 27 s on 16 vCPUs (AMD EPYC).", "r²SCAN single point with electric field gradients (10 atoms, 800 k-points): 82 s on 4 vCPUs (Intel Xeon).", "Together these used 13 vCPU-minutes."]}}